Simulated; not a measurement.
{"step": "Ru(C2H5)Cp(CO)2* → Ru(C2H5)(CO)2* + (Cp)*", "covered_by": "(Cp)*, 3 in the cell, or 1.8 a nm²", "abbreviations": {"Cp": "cyclopentadienyl, C5H5"}, "face": "Ru(10-15)", "about": "Part of a network of reactions for the thermal atomic layer deposition of Ru on itself. The slab was cut from the crystal at rev-vdW-DF2's lattice (a = 2.711, c = 4.276 Å), and is 7.2 Å thick, with its lowest 50% of atoms held. It has narrow (0001) terraces, between steps of both close-packed sorts. In rev-vdW-DF2's tests of this slab with Cl, CO and an adatom, a finer k-mesh than the energies' moved an energy of adsorption by up to 0.01 eV (0.6%), a wider cell (where the site was the same) by 0.01 eV (0.6%), and more held layers by 0.13 eV (7.0%), where the percentages are of those energies' mean size.", "method": "Plane-wave PAW DFT in our DFT code. rev-vdW-DF2 made the structures and vibrations, from starts that learned potentials proposed, and r²SCAN+rVV10, optB88-vdW and RPBE are single points on those structures. optB88-vdW is close kin to rev-vdW-DF2, so their agreement shows little. RPBE has no dispersion, so it binds large fragments too weakly, to the slab and to each other. A star marks what is adsorbed. Energies are electronic, with no zero-point energy unless they say so. PET-MAD ran with D3 dispersion. The slab is Ru100, with its lowest 50 atoms held, in a cell of 1.69 nm² by 25 Å, with a dipole correction. Its k-mesh is 2×2 shifted for structures and 2×2 shifted for energies, which are extrapolated from a Gaussian smearing of 0.2 eV. Each energy had a search for lower electronic states. rev-vdW-DF2's also tested for a magnet, and the other methods have spin only where it found one. In a bond or a structure the slab's atoms are marked (s) and the layer's (l), and z is from the slab's highest atom under the layer alone. Atoms count as bonded within 1.22 times the sum of their covalent radii plus 0.1 Å, and hollows of different stacking aren't told apart. Wavenumbers are with the slab held still, so by the reduced mass the stretch of a bond to one of its atoms is too low, by up to about half where that atom is much the lighter. The layer is held still too, so the stretch of a heavy atom's bond to one of its light atoms can be several times too low. The layer's copies are spectators, and whatever the equation names is added to them. Every structure has that same count, which stay whole on the slab but are arranged anew, and its energy is taken against the layer alone, as its own search arranged it, which needn't be the lowest way. What is added can squeeze the spectators into the rest of a small cell, which can cost more than on a wide face at this coverage. Only a metal atom that is added, bare or in a complex, may bond to spectators, and not if one of its ligands is their like. Any other bond to one counts as another species, and so as another step. Whether such a layer would form, or last at a process's temperature, isn't tested here. Each reactant and product is at its lowest found, in a cell of its own with the whole layer. But Ru(C2H5)Cp(CO)2* was sought by landing the free molecule, so a lower form may lie behind a barrier. A path may pass through such a form, and the values still count from the given one.", "the_layer_alone_in_rev-vdW-DF2": {"copies_by_their_bonds": {"C to 1 Ru (×4); C to 2 Ru": 2, "C to 1 Ru (×5)": 1}}, "search": "The learned potential PET-MAD began 32 scans, tried tops in 96 further arrangements of the spectators, and refined the lowest. Another search began from a low pose of Ru(C2H5)Cp(CO)2* that DFT had relaxed. DFT tried only the lowest few paths, and a lower one may exist. Moves between sites, of the spectators too, are taken to be faster than the step.", "known_errors": ["Against 15 barriers of small molecules on Ru, Rh, Ir and NiAl, derived from measurements (three are those of functionals that match molecular beams, one of them RPBE), the mean absolute error was 0.41 eV (46% of the mean size) in rev-vdW-DF2, 0.50 (55%) in r²SCAN+rVV10, 0.35 (39%) in optB88-vdW and 0.16 (18%) in RPBE. On average rev-vdW-DF2 put the 7 from the gas 0.56 eV (77%) too low, the 5 splittings on the surface 0.29 eV (31%) too low and the 3 recombinations 0.28 eV (22%) too high. In rev-vdW-DF2, 29 differences between them of over 0.2 eV (0.87 on average) were 58% off, and 86% had the right sign. So rev-vdW-DF2 missed our pass mark (0.2 eV and 25%, with differences under 50% off and 85% right in sign). RPBE met it. Trends between faces are barely tested. No measured case had a halogen, a precursor or a large ligand, or was on Mo or a silicide.", "In all 26 whole reactions that were checked against tabulated enthalpies (of metal halides, carbonyls and RuO₄), all four methods put the way from the gaseous precursor to the film too far uphill, by a mean 1.6 to 1.9 eV a molecule (47% to 57% of the mean size). Their spread doesn't show this error, and how it's shared among the steps is unknown.", "That check is of clean faces. Among spectators only two values were checked, water's binding among O on Ru and CO's barrier to burning among O on Rh (with 0.44 of a layer, against the measured 0.5), and the mean absolute error was 0.18 eV (20% of the mean size) in rev-vdW-DF2, 0.33 (37%) in r²SCAN+rVV10, 0.18 (21%) in optB88-vdW and 0.27 (30%) in RPBE. These are too few for a pass.", "A lower arrangement may exist. A fragment that is no step's reactant has seldom had such a start.", "Of 161 random states and tops on covered faces, a search twice as long from another seed found one lower by over 0.1 eV for 29 (18%), by 1.12 eV at most, and only a higher one for 25. It found one for 1 of the 2 that had none.", "In 14 random cases with no spin in the narrower cells, VASP's r²SCAN+rVV10 gave the saddles' heights over their two ends within 0.008 eV of this program's on average (1.0% of their mean size), and 0.04 eV at worst."], "outcome": "The top is a saddle that was converged on DFT's forces, with a negative curvature along its mode. DFT relaxations from its two sides gave the structures before and after it. Those could stop at 0.05 eV/Å, so either may be a shelf and no true minimum. It's the highest point of a path of several stages, not all of which DFT followed. The reactants are still whole on both sides of this saddle, so it only changes how they're bound. A further search went on from there towards the products, and its top lies 1.57 eV lower in rev-vdW-DF2.", "top_above_the_reactants_eV": {"covered": {"rev-vdW-DF2": 1.32, "r²SCAN+rVV10": 1.16, "optB88-vdW": 1.45, "RPBE": 2.07, "range": "0.91 eV, 61% of their mean size (0.29 eV without RPBE)"}}, "top_above_the_free_molecule_eV": {"covered": {"rev-vdW-DF2": -1.82, "r²SCAN+rVV10": -2.39, "optB88-vdW": -1.75, "RPBE": 1.53, "range": "3.92 eV, 209% of their mean size (0.64 eV without RPBE)", "signs": "differ, but only by RPBE's"}}, "entrance": "PET-MAD pressed the molecule through the layer onto the slab and lifted it off in several ways, and DFT relaxed only the highest point of the lowest one or two, with the height of its centre held and springs that keep its bonds from stretching far, which can raise it. A point whose layer then moved by over 0.8 Å is passed over, so the easiest way in may be lower. It lay 3.8 Å from the slab, and at -0.28 eV against the free molecule in rev-vdW-DF2. So no clear barrier over the gas was seen, but the potential may hide one further in.", "rates": {"about": "By transition-state theory, at kT/h over the highest in free energy of the top and the two sides, with no tunnelling, diffusion or count of equivalent paths. Where two fragments meet, a constant is per site, and is to be multiplied by both coverages. The adsorbate's atoms vibrate harmonically on a rigid slab, with imaginary modes and those under 50 cm⁻¹ raised to that, which understates the entropy of what is loosely bound. They leave out the layer's own vibrations and the entropy of its arrangements. The products apart have no energy here, so no rise to them is counted.", "°C": [200, 300, 400], "forward": {"rev-vdW-DF2_zero_point_change_to_the_top_eV": -0.09, "rev-vdW-DF2_prefactor_over_the_top_at_300_°C_per_s": "2.0e+11", "log10_rate_constant_per_s": {"rev-vdW-DF2": [-1.8, 0.5, 2.1], "r²SCAN+rVV10": [-0.2, 1.8, 3.2], "optB88-vdW": [-3.2, -0.7, 1.1], "RPBE": [-9.9, -6.2, -3.6], "range": [9.7, 8.0, 6.8], "range_without_RPBE": [3.0, 2.5, 2.1]}}, "from_the_gas": {"about": "Of an ideal gas that is trapped at every collision, and then either leaves or takes this step, on 15 sites a nm². It assumes a free way to where the path begins, which may be a ready hole in the layer, so the real chance may be orders of magnitude lower.", "collisions_per_site_and_s_at_10_Pa": [5100.0, 4600.0, 4300.0], "log10_chance_per_collision_if_the_way_in_is_free": {"rev-vdW-DF2": [0.0, 0.0, 0.0], "r²SCAN+rVV10": [0.0, 0.0, 0.0], "optB88-vdW": [0.0, 0.0, 0.0], "RPBE": [-23.4, -20.6, -18.6], "range": [23.4, 20.6, 18.6], "range_without_RPBE": [0.0, 0.0, 0.0]}}}, "in_rev-vdW-DF2": {"apart": {"Ru(C2H5)Cp(CO)2*": "Ru to 2 Ru; C to 1 Ru (×2); O to 1 Ru"}, "along_the_path": {"before": {"eV_against_the_top_on_the_structures_mesh": -0.03, "parting_Ru1–C15_Å": 2.24, "bonded": "Ru to 2 Ru; C to 2 Ru; O to 1 Ru (×2); C to 1 Ru"}, "top": {"eV_against_the_top_on_the_structures_mesh": 0.0, "parting_Ru1–C15_Å": 2.21, "bonded": "Ru to 3 Ru; C to 1 Ru (×2); C to 2 Ru; O to 1 Ru (×2)"}, "after": {"eV_against_the_top_on_the_structures_mesh": -1.67, "parting_Ru1–C15_Å": 2.42, "bonded": "Ru to 5 Ru; C to 1 Ru (×3); C to 2 Ru (×2); O to 1 Ru (×2)"}}, "at_the_top": {"bonds_to_the_slab_Å": {"Ru1–Ru(s)": [2.68, 2.78, 3.1], "C17–Ru(s)": [2.47], "C19–Ru(s)": [2.04, 2.1], "O20–Ru(s)": [2.2], "C21–Ru(s)": [2.01], "O22–Ru(s)": [2.3]}, "own_bonds_Å": {"Ru1–C2": 2.13, "C2–C5": 1.51, "Ru1–C11": 2.44, "C9–C11": 1.43, "Ru1–C13": 2.24, "C11–C13": 1.42, "Ru1–C15": 2.21, "C13–C15": 1.43, "Ru1–C17": 2.37, "C9–C17": 1.45, "C15–C17": 1.45, "Ru1–C19": 2.12, "C19–O20": 1.28, "Ru1–C21": 2.04, "C21–O22": 1.25}, "bader_charge_e": -1.19, "bader_charges_e": {"Ru1": 0.66, "C2": -0.13, "C5": 0.03, "C9": -0.12, "C11": -0.07, "C13": -0.08, "C15": -0.12, "C17": -0.17, "C19": 0.32, "O20": -1.1, "C21": 0.48, "O22": -1.12}, "work_function_eV": {"the_layer_alone": 3.99, "with_it": 3.67}, "wavenumbers_cm-1": "68i 75 90 102 111 135 156 185 190 199 207 214 227 251 268 293 295 323 339 366 418 436 481 506 513 554 587 634 692 714 773 805 810 831 895 926 961 965 971 1028 1036 1054 1084 1161 1202 1226 1229 1297 1332 1353 1382 1391 1394 1396 1420 1432 2780 2877 2935 2936 2970 3013 3069 3135 3139 3157", "to_the_nearest_spectators_Å": ["H16–H(l) 1.95", "O20–H(l) 2.18", "O22–H(l) 2.29"]}}, "notes": ["Ru(C2H5)Cp(CO)2* is bound differently on the clean face (Ru to 4 Ru; C to 1 Ru (×4); O to 1 Ru (×2); C to 3 Ru), so the two faces' values are of unlike states.", "The clean face's top is no saddle.", "The two faces' tops are bound in unlike ways, so their difference includes a change of path."], "run_times": ["a search for a fragment's layers with the learned potential PET-MAD (200 atoms): 5,025 s on 16 vCPUs (AMD EPYC).", "anneals by molecular dynamics, and relaxations with a learned potential, and not DFT (130 atoms): 131 s on one shared H100.", "relaxations with a learned potential, and not DFT (130 atoms): 1 s on one shared H100.", "rev-vdW-DF2 relaxation of a slab in our DFT code, 4 runs (130 atoms): 871 to 1,435 s each on 16 vCPUs (AMD EPYC).", "rev-vdW-DF2 single point on a slab in our DFT code, with a search for lower electronic states, 3 runs (130 to 152 atoms): 138 to 840 s each on 16 vCPUs (AMD EPYC, Intel Xeon).", "a search for a fragment's poses with the learned potential PET-MAD (122 atoms): 2,779 s on 16 vCPUs (AMD EPYC).", "a search for a step's saddles with the learned potential PET-MAD, 4 runs (122 to 152 atoms): 4,357 to 5,853 s each on 16 vCPUs (AMD EPYC, Intel Xeon).", "a search for a fragment's poses among spectators with the learned potential PET-MAD (152 atoms): 1,951 s on 16 vCPUs (Intel Xeon).", "rev-vdW-DF2 search for a saddle and its ends in our DFT code, with the learned potential PET-MAD choosing the steps, 3 runs (152 atoms): 1,130 to 10,896 s each on 16 vCPUs (AMD EPYC, Intel Xeon).", "r²SCAN+rVV10 single point on a slab in our DFT code, with a search for lower electronic states, 2 runs (130 to 152 atoms): 363 to 476 s each on 16 vCPUs (AMD EPYC, Intel Xeon).", "optB88-vdW single point on a slab in our DFT code, with a search for lower electronic states, 2 runs (130 to 152 atoms): 110 to 151 s each on 16 vCPUs (AMD EPYC, Intel Xeon).", "RPBE single point on a slab in our DFT code, with a search for lower electronic states, 2 runs (130 to 152 atoms): 95 to 96 s each on 16 vCPUs (AMD EPYC, Intel Xeon).", "rev-vdW-DF2 relaxation of a held top in our DFT code, with the learned potential PET-MAD choosing the steps (152 atoms): 406 s on 16 vCPUs (Intel Xeon).", "rev-vdW-DF2 force constants of an adsorbate by finite differences in our DFT code, 4 runs (152 atoms): 1,507 to 1,966 s each on 16 vCPUs (AMD EPYC, Intel Xeon)."]}